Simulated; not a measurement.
{"formula": "CsAg5Te3", "space_group": "P4_2/mnm", "property": "point defect", "of": {"defect": "Nd on Ag's site", "site": ["Ag", "4g", 0.1802, 0.8198, 0]}, "method": {"name": "r²SCAN+rVV10 supercell at one k-point, searched from several starting structures in PBEsol, corrected for its size, and set against HSE06's band edges, with the 4f electrons of Nd held in the core, as many as Nd³⁺ has", "program": "VASP 6.6.1, with our DFT code for the band edges and the permittivity, and pydefect 0.10.1 for the correction", "known_error": "This sort of defect wasn't checked systematically, but donors' levels deeper than 0.1 eV were 0.4 eV from measured ones on average, and anion vacancies' 0.6 eV; any level at which the 4f shell of Nd gains or loses an electron is missing, and so is any charge that needs one; formation energies were 0.5 eV off for Schottky and Frenkel pairs, nearly all in halides, and a like calculation of neutral oxygen vacancies was 0.8 eV off."}, "notes": ["Only the nearest neighbours are listed, so longer bonds may be left out.", "The remaining notes are on the crystal's structure and ground state.", "The ground state's band edges weren't searched for again with spin–orbit coupling, so its gap with that may be too wide. The ground state's two gaps alone don't show whether spin–orbit coupling has inverted the bands.", "r²SCAN+rVV10 puts Cu's and Ag's filled d levels too high, so such a compound's gap is typically 0.6 to 1.1 eV too narrow, and can close."], "caution": "Some of these results are doubtful; see the notes after them.", "structure": {"cell": {"a": 14.619, "c": 4.547}, "sites": [["Cs", "4f", 0.1114, 0.1114, 0], ["Ag", "4g", 0.1802, 0.8198, 0], ["Ag", "8i", 0.0143, 0.3977, 0], ["Ag", "8i", 0.211, 0.415, 0], ["Te", "4f", 0.3998, 0.3998, 0], ["Te", "8i", 0.1765, 0.6146, 0]], "relaxed_in": "r²SCAN+rVV10", "starting_structure": "a measured one from the Crystallography Open Database"}, "values": {"host_band_gap_eV": 0.52, "stable_charges": [2, 1, 0], "further_charges_may_be_stable": true, "transition_levels": [{"charges": "+2/+1", "above_valence_band_eV": 0.48, "below_conduction_band_eV": 0.05, "kind": "shallow donor"}, {"charges": "+1/0", "above_valence_band_eV": 0.51, "below_conduction_band_eV": 0.01, "kind": "shallow donor"}], "formation_energy_with_fermi_level_at_valence_band_top_eV": {"+2": 1.05, "+1": 1.53, "0": 2.04}, "formation_energy_with_fermi_level_in_mid_gap_eV": 1.57, "growth_for_these_energies": {"favours_the_defect": "most", "chemical_potentials_from_elements_at_0_K_eV": {"Nd": -4.04, "Ag": 0.0}, "in_equilibrium_with": ["elemental Ag", "solid CsAg₃Te₂ from the Materials Project", "solid CsNd₂Ag₃Te₅ from the Materials Project"]}}, "ground_state": {"method": "r²SCAN+rVV10", "program": "our DFT code", "energy_above_hull_meV_per_atom": 0, "magnetic_order": "none"}, "notes_on_the_results": {"notes": ["Charges from +2 to 0 were calculated, in a supercell of 108 atoms whose images lie 13.6 Å apart. There, at one mean-value k-point, away from Γ, VASP relaxed ten defect structures with PBEsol, and then, with r²SCAN+rVV10, the best at each charge that the defect held. A relaxation stops, often at its first step in the second functional, once it is predicted to gain under 4 meV more in the first or 8 meV in the second, and that gain is counted. One that runs out of steps may have up to 50 meV left. The size correction (after Kumagai and Oba) uses a static permittivity taken as 15.7 to 19.2 by axis. In our DFT code's perturbation theory with r²SCAN a polar vibration is too near zero in frequency to fix the permittivity, and that vibration is taken as real and very soft. That functional gives this crystal a direct gap of only 0.20 eV, so the permittivity is a rough one, from a coarse k-mesh that avoids the points of high symmetry. Of three sites it is on the one that is lowest at a charge of +2, by 0.22 and 0.23 eV in PBEsol. Its other charges were started only there, and on another site its levels may differ.", "Aligned by the mean electrostatic potential, HSE06's valence-band top lies 0.28 eV below r²SCAN+rVV10's, and its conduction-band bottom 0.10 eV above r²SCAN+rVV10's, whose gap is 0.15 eV with the supercell's settings. These values leave out spin–orbit coupling, which narrows the ground state's gap by 0.09 eV. Unless it is said below, a deep level stays put while those edges move, so its depth changes by that edge's shift.", "The level (+2/+1) is shallow: no deeper state of its electron was found by a search that began in PBEsol, and a hydrogen-like model with a calculated band mass of 0.24 free-electron masses binds it by roughly 0.046 eV. The level (+1/0) is shallow: no deeper state of its electron was found by a search that began in PBEsol, and a hydrogen-like model with a calculated band mass of 0.24 free-electron masses binds it by roughly 0.011 eV.", "At a charge of +2, it has 4 Te at 2.97 to 3.01 Å and 4 Ag at 3.39 Å, where Ag had 4 Te at 2.81 to 3.00 Å and 4 Ag at 3.10 Å.", "The 4f electrons of Nd are held in the core, so any band edge, level or trapping that they would bring is left out. No run was made at a negative charge, since the search stops where PBEsol shows no level of the defect's own for more electrons, so such a state isn't ruled out."]}, "run_times": {"this_property": ["Our DFT code, r²SCAN single point (36 atoms, 12 k-points): 41 s on 4 vCPUs (AMD EPYC).", "Our DFT code, r²SCAN single point (36 atoms, 40 k-points): 25 s on 16 vCPUs (AMD EPYC).", "Our DFT code, r²SCAN single point with band energies, 2 runs (36 atoms, 32 k-points): 27 s (bands at 3 k-points) and 40 s (bands at 33 k-points) on 16 vCPUs.", "Our DFT code, HSE06 single point, 2 runs (36 atoms, 6 k-points): 3.0 to 3.5 min each on 32 vCPUs (Intel Xeon).", "Our DFT code, HSE06 single point with band energies (36 atoms, 6 k-points, bands at 3 k-points): 6.0 min on 32 vCPUs (Intel Xeon).", "Our DFT code, r²SCAN single point with band energies (36 atoms, 20 k-points, bands at 4 k-points): 49 s on 16 vCPUs (Intel Xeon).", "Our DFT code, r²SCAN DFPT permittivity and Born charges with their ground state (36 atoms, 12 k-points): 21 min on 16 vCPUs (AMD EPYC).", "Our DFT code, r²SCAN DFPT Γ-point phonons with their ground state (36 atoms, 12 k-points): 8.6 h on 16 vCPUs (Intel Xeon).", "pydefect, finite-size charge corrections, 7 runs: 2 to 3 s each on 4 vCPUs (AMD EPYC), summing to 18 s.", "Its runs, timed or not, include those on the perfect crystal, and any on an element, but not those behind its hull of competing phases."]}}